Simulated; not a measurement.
{"formula": "LiCoC4O4", "space_group": "P-43m", "property": "electric field gradients and quadrupole couplings", "method": {"name": "r²SCAN", "program": "dft", "known_error": "In our tests on 74 crystals, 83 quadrupole couplings of various elements lay typically 10% from the measured ones, and within 25% four times in five, though small ones can be far off."}, "notes": ["The gradients are for atoms at rest. Vzz is the tensor's principal value of largest size. A coupling is the size of eQVzz/h, for the isotope's tabulated quadrupole moment Q (Stone, IAEA, INDC(NDS)-0833, 2021).", "The remaining notes are on the crystal's structure and ground state.", "The gap in r²SCAN is typically 20 to 30% too narrow, by our tests."], "structure": {"cell": {"a": 5.56}, "sites": [["Li", "1a", 0, 0, 0], ["Co", "1b", 0.5, 0.5, 0.5], ["C", "4e", 0.3202, 0.3202, 0.3202], ["O", "4e", 0.1994, 0.1994, 0.1994]], "relaxed_in": "r²SCAN", "starting_structure": "a calculated one from the Materials Project"}, "values": {"sites": {"Li": {"Vzz_1e21_V_per_m2": 0.0}, "Co": {"Vzz_1e21_V_per_m2": 0.0}, "C": {"Vzz_1e21_V_per_m2": -6.41, "asymmetry": 0.0}, "O": {"Vzz_1e21_V_per_m2": 1.75, "asymmetry": 0.0, "Vzz_axis": "along ⟨111⟩ (towards a neighbouring C)", "isotope": "17O", "quadrupole_coupling_size_MHz": 1.08, "highest_NQR_line_MHz": 0.324}}}, "ground_state": {"method": "r²SCAN", "program": "dft", "energy_above_hull_meV_per_atom": 338, "magnetic_order": "none"}, "notes_on_the_results": {"notes": ["Among the atoms of O, Vzz lies along 4 different directions.", "By Löwdin's projections, O's p orbital along the axis of Vzz holds 1.57 electrons, and the two across it 1.56 each on average. These counts move charge from anions to cations, so they compare only between sites with like neighbours, and to about 0.03 electron. In our tests an imbalance of under 0.2 electron followed the gradient poorly."]}, "run_times": {"this_property": ["r²SCAN single point with electric field gradients (10 atoms, 256 k-points): 15 s on 4 vCPUs (Intel Xeon).", "r²SCAN single point (10 atoms, 256 k-points): 15 s on 4 vCPUs (Intel Xeon).", "Together these used 2.0 vCPU-minutes."]}}